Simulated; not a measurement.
{"formula": "Be2GeSiP4", "space_group": "I-4", "property": "point defect", "of": {"defect": "Li on Be's site", "site": ["Be", "2c", 0, 0.5, 0.25]}, "method": {"name": "r²SCAN supercell at one k-point, searched from several starting structures in PBEsol, corrected for its size, and set against HSE06's band edges", "program": "VASP 6.6.1, with our DFT code for the band edges and the permittivity, and pydefect 0.10.1 for the correction", "known_error": "Twenty-four acceptors' levels were 0.26 eV from measured ones on average, and mostly too deep; formation energies were 0.5 eV off for Schottky and Frenkel pairs, nearly all in halides, and a like calculation of neutral oxygen vacancies was 0.8 eV off."}, "notes": ["Charges from +1 to −1 were calculated, in a supercell of 48 atoms whose images lie 9.6 Å apart. There, at one mean-value k-point, away from Γ, VASP relaxed nine defect structures with PBEsol, and then, with r²SCAN, the best at each charge that the defect held. A relaxation stops, often at its first step in the second functional, once it is predicted to gain under 4 meV more in the first or 8 meV in the second, and that gain is counted. One that runs out of steps may have up to 50 meV left. The size correction (after Kumagai and Oba) uses a static permittivity of 10.2 to 10.6 by axis. Of two sites it is on the one that is lowest at a charge of −1, by 0.09 eV in PBEsol. Its other charges were started only there, and on another site its levels may differ.", "Only the nearest neighbours are listed, so longer bonds may be left out."], "structure": {"cell": {"a": 5.152, "c": 10.293}, "sites": [["Be", "2a", 0, 0, 0], ["Be", "2c", 0, 0.5, 0.25], ["Ge", "2b", 0, 0, 0.5], ["Si", "2d", 0, 0.5, 0.75], ["P", "8g", 0.2306, 0.2437, 0.1274]], "relaxed_in": "r²SCAN", "starting_structure": "a calculated one from the Open Quantum Materials Database"}, "values": {"host_band_gap_eV": 1.58, "stable_charges": [0, -1], "transition_levels": [{"charges": "0/-1", "above_valence_band_eV": 0.06, "below_conduction_band_eV": 1.52, "kind": "shallow acceptor"}], "formation_energy_with_fermi_level_at_valence_band_top_eV": {"0": 1.78, "-1": 1.84}, "formation_energy_with_fermi_level_in_mid_gap_eV": 1.05, "growth_for_these_energies": {"favours_the_defect": "most", "chemical_potentials_from_elements_at_0_K_eV": {"Li": -1.23, "Be": -1.14}, "in_equilibrium_with": ["elemental Ge", "solid BeGeP₂ from the Materials Project", "solid BeSiP₂ from the Materials Project", "solid Li₂SiP₂ from OQMD", "solid Li₃Si₃P₇ from OQMD"]}}, "ground_state": {"method": "r²SCAN", "program": "our DFT code", "energy_above_hull_meV_per_atom": 0, "magnetic_order": "none"}, "notes_on_the_results": {"notes": ["Aligned by the mean electrostatic potential, HSE06's valence-band top lies 0.31 eV below r²SCAN's, and its conduction-band bottom 0.16 eV above r²SCAN's, whose gap is 1.11 eV with the supercell's settings. Unless it is said below, a deep level stays put while those edges move, so its depth changes by that edge's shift.", "The level (0/−1) is shallow: no deeper state of its hole was found by a search that began in PBEsol, and a hydrogen-like model with a calculated band mass of 0.48 free-electron masses binds it by roughly 0.062 eV.", "At a charge of −1, it has 4 P at 2.32 Å, where Be had 4 P at 2.18 Å.", "The remaining notes are on the crystal's structure and ground state.", "At its size, the gap in r²SCAN is typically 20 to 40% too narrow, by our tests, and can be under half the real one."]}, "run_times": {"this_property": ["Our DFT code, r²SCAN single point (8 atoms, 75 k-points): 7 s on 4 vCPUs (AMD EPYC).", "Our DFT code, HSE06 single point with band energies (8 atoms, 128 k-points, bands at 2 k-points): 36 s on 16 vCPUs (AMD EPYC).", "Our DFT code, r²SCAN single point with band energies (8 atoms, 128 k-points, bands at 4 k-points): 7 s on 4 vCPUs (AMD EPYC).", "Our DFT code, r²SCAN DFPT Γ-point phonons, permittivity and Born charges with their ground state (8 atoms, 128 k-points, 432-point k-mesh for the density and further k-points of its own for the field's response): 24 s on 16 vCPUs (AMD EPYC).", "pydefect, finite-size charge corrections, 8 runs: 2 to 3 s each on 4 vCPUs (AMD EPYC), summing to 22 s.", "Its runs, timed or not, include those on the perfect crystal, and any on an element, but not those behind its hull of competing phases."]}}